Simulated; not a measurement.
{"series": "Responses to fields and strains: HfO2 with n Y on cation sites and n Nb on cation sites, in a cell of 32 formula units, stress-free", "what_changes": "the number n", "about": "These values are gathered from the members' own records, and the series may have further members that aren't given here. A pair of members is compared in the methods that have both. The methods disagree on it if two put it in opposite orders, each by more than any stated margin, and it's otherwise too close to tell if one is within that margin. Signs are counted likewise. A percentage is null where the mean size is within the margin. Agreement between methods doesn't show that they're right.", "quantities": [{"quantity": "the polar phase's mean static permittivity", "methods_and_checks": ["DFT, for one domain at 0 K, from structures that the learned potential PET-MAD proposed. Each functional has its own relaxations. Against measurements, the static permittivity of stress-free cells in r²SCAN+rVV10 had errors of −31 to +145% (8 values) in HfO2 and its alloys and −11 to +27% (6 values) in ZrO2 and its alloys."], "members": [{"member": "n = 0 (Hf32O64)", "r²SCAN+rVV10": 20.9, "r²SCAN": 21.6, "PBEsol": 22.3, "LDA": 21.1, "HSE06": 20.8}, {"member": "n = 1 (Hf30YNbO64)", "r²SCAN+rVV10": 21.5, "r²SCAN": 22.3, "PBEsol": 22.9, "LDA": 21.6, "HSE06": 21.5}, {"member": "n = 2 (Hf28Y2Nb2O64)", "r²SCAN+rVV10": 22.2, "r²SCAN": 23.0, "PBEsol": 23.5, "LDA": 22.2, "HSE06": 22.2}, {"member": "n = 4 (Hf24Y4Nb4O64)", "r²SCAN+rVV10": 23.6, "r²SCAN": 24.7, "PBEsol": 25.0, "LDA": 23.4, "HSE06": 24.1}], "agreement": {"margin": 0.2, "all methods": {"on_each_member's_sign": {"agree": 4, "disagree": 0}, "on_each_pair's_order": {"agree": 6, "disagree": 0}}, "r²SCAN against r²SCAN+rVV10": {"on_each_member's_sign": {"agree": 4, "disagree": 0}, "on_each_pair's_order": {"agree": 6, "disagree": 0}, "mean_difference": 0.85, "mean_absolute_difference_as_percent_of_the_mean_size": 3.9, "mean_absolute_difference_in_changes_between_members_as_percent_of_their_mean_size": 13.6}, "PBEsol against r²SCAN+rVV10": {"on_each_member's_sign": {"agree": 4, "disagree": 0}, "on_each_pair's_order": {"agree": 6, "disagree": 0}, "mean_difference": 1.38, "mean_absolute_difference_as_percent_of_the_mean_size": 6.2, "mean_absolute_difference_in_changes_between_members_as_percent_of_their_mean_size": 3.4}, "LDA against r²SCAN+rVV10": {"on_each_member's_sign": {"agree": 4, "disagree": 0}, "on_each_pair's_order": {"agree": 6, "disagree": 0}, "mean_difference": 0.025, "mean_absolute_difference_as_percent_of_the_mean_size": 0.6, "mean_absolute_difference_in_changes_between_members_as_percent_of_their_mean_size": 14.8}, "HSE06 against r²SCAN+rVV10": {"on_each_member's_sign": {"agree": 4, "disagree": 0}, "on_each_pair's_order": {"agree": 6, "disagree": 0}, "mean_difference": 0.1, "mean_absolute_difference_as_percent_of_the_mean_size": 0.7, "mean_absolute_difference_in_changes_between_members_as_percent_of_their_mean_size": 20.5}}}, {"quantity": "the polar phase's e33, in C/m²", "methods_and_checks": ["DFT, for one domain at 0 K, from structures that the learned potential PET-MAD proposed. Each functional has its own relaxations. Signs are for an axis along the polarisation, as counted from the fluorite structure. This quantity wasn't checked against measurements in HfO2 or ZrO2."], "members": [{"member": "n = 0 (Hf32O64)", "r²SCAN+rVV10": -1.4, "r²SCAN": -1.27, "PBEsol": -1.34, "LDA": -1.47, "HSE06": -1.3}, {"member": "n = 1 (Hf30YNbO64)", "r²SCAN+rVV10": -1.42, "r²SCAN": -1.31, "PBEsol": -1.35, "LDA": -1.49, "HSE06": -1.33}, {"member": "n = 2 (Hf28Y2Nb2O64)", "r²SCAN+rVV10": -1.45, "r²SCAN": -1.34, "PBEsol": -1.38, "LDA": -1.51, "HSE06": -1.34}, {"member": "n = 4 (Hf24Y4Nb4O64)", "r²SCAN+rVV10": -1.64, "r²SCAN": -1.58, "PBEsol": -1.53, "LDA": -1.65, "HSE06": -1.66}], "agreement": {"margin": 0.015, "all methods": {"on_each_member's_sign": {"agree": 4, "disagree": 0}, "on_each_pair's_order": {"agree": 4, "disagree": 0, "too_close_to_tell": 2}}, "r²SCAN against r²SCAN+rVV10": {"on_each_member's_sign": {"agree": 4, "disagree": 0}, "on_each_pair's_order": {"agree": 6, "disagree": 0}, "mean_difference": 0.102, "mean_absolute_difference_as_percent_of_the_mean_size": 6.9, "mean_absolute_difference_in_changes_between_members_as_percent_of_their_mean_size": 28.0}, "PBEsol against r²SCAN+rVV10": {"on_each_member's_sign": {"agree": 4, "disagree": 0}, "on_each_pair's_order": {"agree": 5, "disagree": 0, "too_close_to_tell": 1}, "mean_difference": 0.0775, "mean_absolute_difference_as_percent_of_the_mean_size": 5.2, "mean_absolute_difference_in_changes_between_members_as_percent_of_their_mean_size": 20.0}, "LDA against r²SCAN+rVV10": {"on_each_member's_sign": {"agree": 4, "disagree": 0}, "on_each_pair's_order": {"agree": 6, "disagree": 0}, "mean_difference": -0.0525, "mean_absolute_difference_as_percent_of_the_mean_size": 3.6, "mean_absolute_difference_in_changes_between_members_as_percent_of_their_mean_size": 25.3}, "HSE06 against r²SCAN+rVV10": {"on_each_member's_sign": {"agree": 4, "disagree": 0}, "on_each_pair's_order": {"agree": 5, "disagree": 0, "too_close_to_tell": 1}, "mean_difference": 0.07, "mean_absolute_difference_as_percent_of_the_mean_size": 5.4, "mean_absolute_difference_in_changes_between_members_as_percent_of_their_mean_size": 53.3}}}, {"quantity": "the polar phase's d33 with its plane clamped, in pm/V", "methods_and_checks": ["DFT, for one domain at 0 K, from structures that the learned potential PET-MAD proposed. Each functional has its own relaxations. Signs are for an axis along the polarisation, as counted from the fluorite structure. This quantity wasn't checked against measurements in HfO2 or ZrO2."], "members": [{"member": "n = 0 (Hf32O64)", "r²SCAN+rVV10": -3.42, "r²SCAN": -3.1, "PBEsol": -3.42, "LDA": -3.64, "HSE06": -3.11}, {"member": "n = 1 (Hf30YNbO64)", "r²SCAN+rVV10": -3.57, "r²SCAN": -3.26, "PBEsol": -3.55, "LDA": -3.76, "HSE06": -3.27}, {"member": "n = 2 (Hf28Y2Nb2O64)", "r²SCAN+rVV10": -3.73, "r²SCAN": -3.41, "PBEsol": -3.68, "LDA": -3.9, "HSE06": -3.36}, {"member": "n = 4 (Hf24Y4Nb4O64)", "r²SCAN+rVV10": -4.41, "r²SCAN": -4.23, "PBEsol": -4.26, "LDA": -4.45, "HSE06": -4.44}], "agreement": {"margin": 0.05, "all methods": {"on_each_member's_sign": {"agree": 4, "disagree": 0}, "on_each_pair's_order": {"agree": 6, "disagree": 0}}, "r²SCAN against r²SCAN+rVV10": {"on_each_member's_sign": {"agree": 4, "disagree": 0}, "on_each_pair's_order": {"agree": 6, "disagree": 0}, "mean_difference": 0.282, "mean_absolute_difference_as_percent_of_the_mean_size": 7.5, "mean_absolute_difference_in_changes_between_members_as_percent_of_their_mean_size": 13.7}, "PBEsol against r²SCAN+rVV10": {"on_each_member's_sign": {"agree": 4, "disagree": 0}, "on_each_pair's_order": {"agree": 6, "disagree": 0}, "mean_difference": 0.055, "mean_absolute_difference_as_percent_of_the_mean_size": 1.5, "mean_absolute_difference_in_changes_between_members_as_percent_of_their_mean_size": 15.3}, "LDA against r²SCAN+rVV10": {"on_each_member's_sign": {"agree": 4, "disagree": 0}, "on_each_pair's_order": {"agree": 6, "disagree": 0}, "mean_difference": -0.155, "mean_absolute_difference_as_percent_of_the_mean_size": 4.1, "mean_absolute_difference_in_changes_between_members_as_percent_of_their_mean_size": 17.9}, "HSE06 against r²SCAN+rVV10": {"on_each_member's_sign": {"agree": 4, "disagree": 0}, "on_each_pair's_order": {"agree": 6, "disagree": 0}, "mean_difference": 0.237, "mean_absolute_difference_as_percent_of_the_mean_size": 6.7, "mean_absolute_difference_in_changes_between_members_as_percent_of_their_mean_size": 38.7}}}, {"quantity": "the tetragonal phase's mean static permittivity", "methods_and_checks": ["DFT, for one domain at 0 K, from structures that the learned potential PET-MAD proposed. Each functional has its own relaxations. Against measurements, the static permittivity of stress-free cells in r²SCAN+rVV10 had errors of −31 to +145% (8 values) in HfO2 and its alloys and −11 to +27% (6 values) in ZrO2 and its alloys."], "members": [{"member": "n = 0 (Hf32O64)", "r²SCAN+rVV10": 79.6, "r²SCAN": 122.1, "PBEsol": 85.4, "LDA": 56.2, "HSE06": 81.3}, {"member": "n = 1 (Hf30YNbO64)", "r²SCAN+rVV10": 72.0, "r²SCAN": 173.1, "PBEsol": 77.7, "LDA": 53.3, "HSE06": 74.2}, {"member": "n = 2 (Hf28Y2Nb2O64)", "note": "In r²SCAN+rVV10, r²SCAN, PBEsol and HSE06 the tetragonal cell has distorted with the cell's own period, and only 57 to 71% of the Hf and Zr that could have eight bonds keep them. That can halve its permittivity. The other methods are in a less distorted form. In r²SCAN+rVV10 the tetragonal cell would deform if it were wholly free, so its permittivity is only that of a held cell. The other methods weren't tested for that.", "PBEsol": 44.8, "LDA": 44.9, "HSE06": 41.8}, {"member": "n = 4 (Hf24Y4Nb4O64)", "note": "In r²SCAN+rVV10, r²SCAN, PBEsol and HSE06 the tetragonal cell has distorted with the cell's own period, and only 79% of the Hf and Zr that could have eight bonds keep them. That can halve its permittivity.", "r²SCAN+rVV10": 37.0, "r²SCAN": 39.2, "PBEsol": 40.1, "LDA": 35.4, "HSE06": 36.4}]}, {"quantity": "the monoclinic phase's mean static permittivity", "methods_and_checks": ["DFT, for one domain at 0 K, from structures that the learned potential PET-MAD proposed. Each functional has its own relaxations. Against measurements, the static permittivity of stress-free cells in r²SCAN+rVV10 had errors of −31 to +145% (8 values) in HfO2 and its alloys and −11 to +27% (6 values) in ZrO2 and its alloys."], "members": [{"member": "n = 0 (Hf32O64)", "r²SCAN+rVV10": 17.3, "r²SCAN": 17.6, "PBEsol": 18.2, "LDA": 17.5, "HSE06": 17.0}, {"member": "n = 1 (Hf30YNbO64)", "r²SCAN+rVV10": 17.8, "r²SCAN": 18.1, "PBEsol": 18.7, "LDA": 17.9, "HSE06": 17.4}, {"member": "n = 2 (Hf28Y2Nb2O64)", "r²SCAN+rVV10": 18.3, "r²SCAN": 18.7, "PBEsol": 19.3, "LDA": 18.3, "HSE06": 18.1}, {"member": "n = 4 (Hf24Y4Nb4O64)", "r²SCAN+rVV10": 19.2, "r²SCAN": 19.6, "PBEsol": 20.1, "LDA": 19.1, "HSE06": 18.9}], "agreement": {"margin": 0.2, "all methods": {"on_each_member's_sign": {"agree": 4, "disagree": 0}, "on_each_pair's_order": {"agree": 6, "disagree": 0}}, "r²SCAN against r²SCAN+rVV10": {"on_each_member's_sign": {"agree": 4, "disagree": 0}, "on_each_pair's_order": {"agree": 6, "disagree": 0}, "mean_difference": 0.35, "mean_absolute_difference_as_percent_of_the_mean_size": 1.9, "mean_absolute_difference_in_changes_between_members_as_percent_of_their_mean_size": 6.5}, "PBEsol against r²SCAN+rVV10": {"on_each_member's_sign": {"agree": 4, "disagree": 0}, "on_each_pair's_order": {"agree": 6, "disagree": 0}, "mean_difference": 0.925, "mean_absolute_difference_as_percent_of_the_mean_size": 5.1, "mean_absolute_difference_in_changes_between_members_as_percent_of_their_mean_size": 4.8}, "LDA against r²SCAN+rVV10": {"on_each_member's_sign": {"agree": 4, "disagree": 0}, "on_each_pair's_order": {"agree": 6, "disagree": 0}, "mean_difference": 0.05, "mean_absolute_difference_as_percent_of_the_mean_size": 0.6, "mean_absolute_difference_in_changes_between_members_as_percent_of_their_mean_size": 16.1}, "HSE06 against r²SCAN+rVV10": {"on_each_member's_sign": {"agree": 4, "disagree": 0}, "on_each_pair's_order": {"agree": 6, "disagree": 0}, "mean_difference": -0.3, "mean_absolute_difference_as_percent_of_the_mean_size": 1.7, "mean_absolute_difference_in_changes_between_members_as_percent_of_their_mean_size": 9.7}}}]}